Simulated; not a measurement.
{"formula": "MgF2", "space_group": "I4_1/amd", "property": "barrier to an ion's migration", "of": {"ion": "Mg", "charge": 2, "mechanism": "vacancy", "path": "the easiest"}, "method": {"name": "HSE06 in a supercell, on paths from nudged elastic bands in the learned potential PET-MAD", "program": "The DFT code, with UPET 0.3.1 and ASE 3.30 for the paths", "known_error": "In our tests on 21 barriers of charged defects in insulators, nearly all of them vacancies, HSE06 missed the measured one by 0.16 eV on average and was too low in 17, where r²SCAN missed by 0.13 eV."}, "notes": ["The barrier is the least energy, above the lowest form of one isolated vacancy, at which the hops that were found join into an endless path. The energy to make the vacancy, its binding to other defects, and zero-point motion are left out.", "The supercell has 54 atoms and repeats every 9.5 Å, with the crystal's lattice held. The vacancy is made by removing Mg²⁺, against a uniform background charge, so no polaron goes with it. The lattice is r²SCAN's, and HSE06's own could give another barrier. The potential has no notion of charge, so its own energies may be those of another charge.", "The potential's own figures and the size corrections come from structures that the learned potential PET-MAD relaxed and DFT didn't. The potential was trained on r²SCAN, and has no notion of charge.", "Each energy has its own size correction, for the strain between the defect and its periodic copies, which the potential finds in a cell of 324 atoms. By a sum over point charges, the charge's interaction with its copies makes the barrier too high by about 0.7 eV divided by the static permittivity, which wasn't calculated.", "HSE06 samples the supercell's whole zone with one special k-point.", "The search follows a limited number of forms and hops, and can miss a lower path.", "Fixed settings of the search for hops, unless a run says otherwise: BFGS relaxes the defect's forms to 0.015 eV/Å or for 150 steps, whichever comes first. Each hop is first relaxed halfway along, in up to 5 of the roomiest ways past the atoms in between. Only hops that may bear on a barrier, and a few more, get a band, by one of those ways. Another way gets one only if its middle lies below that band's top, so a lower way can be missed. A band starts with 5 to 9 images between its ends, and has springs of 1 eV/Å² and the improved tangent. FIRE moves it to 0.3 eV/Å or for 25 steps, and then, with its top image climbing and looser limits for the others, to 0.04 eV/Å or for 80 steps. A band that passes a resting place is split there. A top image that hasn't settled is then moved on its own, by BFGS. A hop is given up if its ends relax to other places, if over 0.12 eV/Å is left on its top image, or if an atom jumps over 2.2 Å between images. In a larger cell BFGS relaxes each form and saddle to 0.01 eV/Å or for 110 steps, with a saddle kept from moving along its unstable mode, or along its band if none is found. It counts as lost there if its fastest atom's distance to one of its 4 nearest neighbours changes by over 0.3 Å. Any band still running 120 minutes into the search is stopped, and so is any relaxation at 180 minutes.", "Fixed settings of the denser bands in PET-MAD: up to 12 hops that still have no saddle, and may decide the easiest path or the barrier that was asked for, get such bands from two starts, and keep the lower. Those have 7 to 35 images between their ends, whatever number the run has set, and springs of 5 eV/Å². FIRE moves them whole for up to 250 steps, and only then do their top images climb, by BFGS. They are given up 220 minutes into the search, and in this potential the search's other two limits on time are 180 minutes longer than usual.", "Fixed settings of DFT's correction of a hop: it takes up to 10 quasi-Newton steps, which start from the potential's force constants and move no atom over 0.2 Å. They end once the next is predicted to change the energy by under 0.02 eV, or 0.06 after the last that is allowed, and that change is added. A saddle whose first forces reach 0.15 eV/Å (rms) is also tested by a step off it, if any step is left. HSE06 takes its own such steps after the semilocal functional's, from that one's geometry and force constants wherever it has settled the cell.", "The remaining notes are on the crystal's structure and ground state.", "The gap of a halide in r²SCAN is typically 25 to 35% too narrow, by our tests."], "caution": "Some of these results are doubtful; see the notes after them.", "structure": {"origin_choice": 2, "cell": {"a": 3.879, "c": 9.546}, "sites": [["Mg", "4a", 0, 0.75, 0.125], ["F", "8e", 0, 0.25, 0.0861]], "relaxed_in": "r²SCAN", "starting_structure": "a calculated one from the Alexandria database"}, "values": {"barrier_eV": 0.75, "path_crosses_the_crystal": "in all three directions", "hops_calculated_in_DFT": [{"between": "two Mg sites", "length_Å": 3.08, "direction": "along ⟨201⟩", "saddle_above_the_lowest_form_eV": 0.75}], "neighbours_of_the_moving_ion": {"at_the_limiting_saddle": "3 F at 1.82 to 1.94 Å", "nearest_other_atom_there": "F at 2.39 Å", "nearest_F_there_had_they_not_moved": "1.36 to 1.99 Å", "nearest_F_when_it_is_on_its_lattice_site": "6 at 1.97 to 2.02 Å"}, "size_correction_in_the_barrier_eV": -0.12, "by_the_learned_potential_alone": {"barrier_eV": 0.63, "energies_along_the_limiting_hop_without_size_correction_eV": [0.01, 0.11, 0.45, 0.73, 0.68, 0.75, 0.47, 0.1, 0.0], "limiting_hop_bows_by_Å": 0.7}}, "ground_state": {"method": "r²SCAN", "program": "dft", "energy_above_hull_meV_per_atom": 41, "magnetic_order": "none"}, "notes_on_the_results": {"notes": ["In the potential, and before any correction for the cell's size, the limiting hop has a resting place on the way, 0.07 eV below the saddle.", "For comparison, r²SCAN by the DFT code puts the limiting saddle 0.76 eV above the same form of the vacancy, with the same correction for the cell's size, where HSE06 has 0.75.", "On the vacancy and the saddle as r²SCAN had relaxed them, HSE06 found forces of 0.06 and 0.04 eV/Å (rms), for which the change from relaxing, under 0.02 eV, was only estimated.", "Of 2 candidate hops, the potential has a finished band for 1. Those with no finished band include one of 3.88 Å along a, whose roughly relaxed middle lies at 1.51 eV.", "In the supercell the potential has 0.75 eV for the saddle that limits its own easiest path, and on the same structures, with no atom moved, a second potential, PET-OMat, has 0.91 eV.", "The remaining notes are on the crystal's structure and ground state.", "The crystal lies 41 meV per atom above another structure of this formula, one from the Materials Project in space group P4_2/mnm."]}, "run_times": {"this_property": ["HSE06 single point, 3 runs: from 4 s (6 atoms, 75 k-points) to 46 s (53 atoms, 1 k-point, charged cell) on 16 vCPUs, summing to 64 s.", "r²SCAN single point, 5 runs: from 4 s (6 atoms, 75 k-points) to 20 s (53 atoms, 1 k-point, charged cell) on 4 vCPUs, summing to 60 s.", "The learned potential PET-MAD, relaxations and nudged elastic bands for a vacancy's hops, then single points of the smaller cell in PET-OMat (53 atoms, at least 1 path, minima and saddles relaxed again with 323 atoms): 3.0 min on 16 vCPUs (AMD EPYC).", "The learned potential PET-MAD, finite-difference Hessian to precondition DFT's steps, 2 runs (53 atoms): 55 to 61 s each on 4 vCPUs (Intel Xeon).", "Together these used 77 vCPU-minutes."]}}